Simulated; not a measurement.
{"fragment": "SiH2Cl", "formula": "SiH2Cl", "covered_by": "I*, 7 in the cell, or 5.6 a nm²", "face": "tetragonal MoSi₂(112)", "about": "Part of a network of reactions for the thermal atomic layer deposition of MoSi2 on itself. The slab was cut from the crystal at rev-vdW-DF2's lattice (a = 3.215, c = 7.867 Å), and is 8.3 Å thick, with its lowest 57% of atoms held and Si outermost. In rev-vdW-DF2 it had the lowest surface energy of 19 endings of 9 low-index faces that aren't polar, each in its smallest cell, at chemical potentials midway between those of the film's equilibria with its two neighbouring solids. In rev-vdW-DF2's tests of this slab with Cl, CO and an adatom, a finer k-mesh than the energies' moved an energy of adsorption by up to 0.02 eV (1.8%), a wider cell (where the site was the same) by 0.03 eV (2.3%), and more held layers by 0.09 eV (7.4%), where the percentages are of those energies' mean size. Its outer atoms shift off their symmetric places, in patterns that lie within 0.02 eV a cell of one another. The film is taken to be this form of the crystal, though it may grow in another, or be amorphous.", "method": "Plane-wave PAW DFT in our DFT code. rev-vdW-DF2 made the structures and vibrations, from starts that learned potentials proposed, and r²SCAN+rVV10, optB88-vdW and RPBE are single points on those structures. optB88-vdW is close kin to rev-vdW-DF2, so their agreement shows little. RPBE has no dispersion, so it binds large fragments too weakly, to the slab and to each other. A star marks what is adsorbed. Energies are electronic, with no zero-point energy unless they say so. PET-MAD ran with D3 dispersion. The slab is Mo24Si60, with its lowest 48 atoms held, in a cell of 1.24 nm² by 25 Å, with a dipole correction. Its k-mesh is 2×2 shifted for structures and 3×3 for energies, which are extrapolated from a Gaussian smearing of 0.2 eV. Each energy had a search for lower electronic states. rev-vdW-DF2's also tested for a magnet, and the other methods have spin only where it found one. In a bond or a structure the slab's atoms are marked (s) and the layer's (l), and z is from the slab's highest atom under the layer alone. Atoms count as bonded within 1.22 times the sum of their covalent radii plus 0.1 Å, and hollows of different stacking aren't told apart. Wavenumbers are with the slab held still, so by the reduced mass the stretch of a bond to one of its atoms is too low, by up to about half where that atom is much the lighter. The layer is held still too, so the stretch of a heavy atom's bond to one of its light atoms can be several times too low. The layer's copies are spectators, and whatever the equation names is added to them. Every structure has that same count, which stay whole on the slab but are arranged anew, and its energy is taken against the layer alone, as its own search arranged it, which needn't be the lowest way. What is added can squeeze the spectators into the rest of a small cell, which can cost more than on a wide face at this coverage. Only a metal atom that is added, bare or in a complex, may bond to spectators, and not if one of its ligands is their like. Any other bond to one counts as another species, and so as another step. Whether such a layer would form, or last at a process's temperature, isn't tested here.", "the_layer_alone_in_rev-vdW-DF2": {"copies_by_their_bonds": {"I to 1 Si": 6, "I to 1 Mo and 2 Si": 1}, "it_rebuilds_the_face": "It moves atoms of the slab by up to about 1.0 Å."}, "known_errors": ["Against 9 binding energies of H, O and small molecules on Ru, Rh and Ir, derived from measurements, the mean absolute error was 0.33 eV (29% of the mean size) in rev-vdW-DF2, 0.49 (43%) in r²SCAN+rVV10, 0.33 (29%) in optB88-vdW and 0.29 (25%) in RPBE. In rev-vdW-DF2, all of them were too strong. RPBE's error is mostly that of NH₃ and two alkanes, which it binds too weakly or not at all. In rev-vdW-DF2, 7 differences between them of over 0.2 eV (0.61 on average) were 25% off, and 100% had the right sign. So rev-vdW-DF2 missed our pass mark (0.2 eV and 25%, with differences under 50% off and 85% right in sign). Trends between faces are barely tested. No measured case had a halogen, a precursor or a large ligand, or was on Mo or a compound.", "That check is of clean faces. Among spectators only two values were checked, water's binding among O on Ru and CO's barrier to burning among O on Rh (with 0.44 of a layer, against the measured 0.5), and the mean absolute error was 0.18 eV (20% of the mean size) in rev-vdW-DF2, 0.33 (37%) in r²SCAN+rVV10, 0.18 (21%) in optB88-vdW and 0.27 (30%) in RPBE. These are too few for a pass.", "A lower arrangement may exist. A fragment that is no step's reactant has seldom had such a start.", "Of 161 random states and tops on covered faces, a search twice as long from another seed found one lower by over 0.1 eV for 29 (18%), by 1.12 eV at most, and only a higher one for 25. It found one for 1 of the 2 that had none.", "In 14 random cases with no spin in the narrower cells, VASP's r²SCAN+rVV10 gave the saddles' heights over their two ends within 0.008 eV of this program's on average (1.0% of their mean size), and 0.04 eV at worst."], "search": "The learned potential PET-MAD relaxed 124 starts, and then 64 changes to the lowest. Some were set aside, as it bonded to a spectator (26 starts); one of the slab's atoms left its site (16 starts); a spectator rose out of contact with the slab (6 starts); it broke up (2 starts). Another learned potential relaxed the lowest again. DFT relaxed 5 of the proposed structures.", "reaction": "SiH4(g) + HCl(g) → SiH2Cl* + 1.5 H2(g)", "its_energy_eV": {"covered": {"rev-vdW-DF2": -0.71, "r²SCAN+rVV10": -0.78, "optB88-vdW": -0.73, "RPBE": 0.66, "range": "1.44 eV, 200% of their mean size (0.07 eV without RPBE)", "signs": "differ, but only by RPBE's"}, "clean": {"rev-vdW-DF2": -1.66, "r²SCAN+rVV10": -1.76, "optB88-vdW": -1.73, "RPBE": -1.16}}, "rise_from_the_clean_face_eV": {"rev-vdW-DF2": 0.95, "r²SCAN+rVV10": 0.98, "optB88-vdW": 1.0, "RPBE": 1.82, "range": "0.87 eV, 73% of their mean size (0.05 eV without RPBE)", "signs": "agree"}, "in_rev-vdW-DF2": {"bonded": "Si to 1 Si", "bonded_on_the_clean_face": "Si to 1 Si", "bonds_to_the_slab_Å": {"Si1–Si(s)": [2.37]}, "own_bonds_Å": {"Si1–H2": 1.49, "Si1–H3": 1.49, "Si1–Cl4": 2.1}, "bader_charge_e": -0.03, "bader_charges_e": {"Si1": 2.0, "H2": -0.63, "H3": -0.63, "Cl4": -0.77}, "work_function_eV": {"the_layer_alone": 5.22, "with_it": 5.09}, "wavenumbers_cm-1": "76 86 106 130 287 432 461 704 741 849 2144 2176", "to_the_nearest_spectators_Å": ["Si1–I(l) 3.33", "Cl4–I(l) 3.56", "Cl4–I(l) 3.62"], "structure_Å": "Si1 0.00 0.00 2.11; H2 -0.52 -1.15 2.90; H3 -0.24 1.33 2.74; Cl4 2.09 -0.24 2.13; Si(s) -0.39 -0.07 -0.23; I(l) -3.30 0.42 2.33; I(l) 3.36 -3.56 2.23; I(l) 2.90 3.29 2.23"}, "doubts": ["Some of these results are doubtful; see the notes after them."], "notes_on_the_results": {"doubts": ["SiH2Cl*, with the layer, moves an atom of the slab by about 0.82 Å, so it doesn't simply lie on the face as that was cut.", "In rev-vdW-DF2 1 of 5 starts of SiH2Cl* didn't stay as they were. The lowest of those became SiHCl* + H*, 0.34 eV above the given state, which may be short-lived.", "In rev-vdW-DF2 1 of 5 starts of SiH2Cl* on the clean face didn't stay as they were. The lowest of those became SiHCl* + H*, 0.42 eV below the given state, which may be short-lived."]}, "run_times": ["a search for a fragment's layers with the learned potential PET-MAD (102 atoms): 2,400 s on 16 vCPUs (AMD EPYC).", "anneals by molecular dynamics, and relaxations with a learned potential, and not DFT (91 atoms): 99 s on one shared H100.", "relaxations with a learned potential, and not DFT, 2 runs (91 to 95 atoms): 2 s each on one shared H100.", "rev-vdW-DF2 relaxation of a slab in our DFT code, 10 runs (91 to 95 atoms): 82 to 289 s each on 16 vCPUs (AMD EPYC, Intel Xeon).", "rev-vdW-DF2 single point on a slab in our DFT code, with a search for lower electronic states, 3 runs (91 to 95 atoms): 75 to 299 s each on 16 vCPUs (AMD EPYC, Intel Xeon).", "a search for a fragment's poses with the learned potential PET-MAD (88 atoms): 205 s on 16 vCPUs (AMD EPYC).", "a search for a fragment's poses among spectators with the learned potential PET-MAD (95 atoms): 754 s on 16 vCPUs (Intel Xeon).", "r²SCAN+rVV10 single point on a slab in our DFT code, with a search for lower electronic states, 2 runs (91 to 95 atoms): 192 to 293 s each on 16 vCPUs (AMD EPYC, Intel Xeon).", "optB88-vdW single point on a slab in our DFT code, with a search for lower electronic states, 2 runs (91 to 95 atoms): 60 to 122 s each on 16 vCPUs (AMD EPYC, Intel Xeon).", "RPBE single point on a slab in our DFT code, with a search for lower electronic states, 2 runs (91 to 95 atoms): 45 to 61 s each on 16 vCPUs (AMD EPYC).", "rev-vdW-DF2 force constants of an adsorbate by finite differences in our DFT code (95 atoms): 432 s on 16 vCPUs (Intel Xeon)."]}